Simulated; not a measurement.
{"formula": "AcScIrO6", "space_group": "P312", "property": "orbital make-up of the electronic states", "method": {"name": "r²SCAN, with Löwdin's projections of the states", "program": "our DFT code", "known_error": "In our tests on 61 crystals, our DFT code and VASP agreed within 0.05 eV on a centre and 1 point on a share nine times in ten, but another choice of orbitals often changes a share by 10 to 60% of itself, and typically moves a centre by 0.1 eV, or by 0.3 for an early metal's d and 0.7 for a metal's p."}, "notes": ["Our DFT code projects the states on free atoms' orbitals, made orthogonal by Löwdin's method, and our own script averages over energy, so counts and shares are approximate.", "A shell's centre is the mean energy of the middle 80% of its filled states, over all its element's atoms, and its marks are the means around their 10% and 90% points. Its count includes its share of the bonds, so a formally empty shell has one too.", "What a shell has below the lowest energy that is counted, as in the 2s bands of N, O and F, is left out, so its count can be short.", "Energies are from the valence-band top, and states are counted down to −12 eV. A shell may have gaps between its marks, so its centre is a mean and needn't be a level. Weight in a distant band can pull a mark far out, and the centre too.", "The shares of the highest filled and the lowest empty state are means over any states that are degenerate with them. Those within 0.3 eV can differ, since a flatter band nearby can outweigh that state.", "The rest of the states lies in shells that aren't named, such as most elements' outer s, or in no orbital, as between the atoms. Most metals' empty p shells aren't projected on, so their neighbours' counts and shares take in part of that weight.", "The d shells of Sc and Ac are wide enough to take in part of the neighbours' states, so their weight in the filled states can be too high.", "The f shell of Ac is empty in the free atom, so its count is mixed in from other states, and its weight in the filled states depends much on the projection.", "These states are calculated without spin–orbit coupling, which would split Ir 5d.", "The remaining notes are on the crystal's structure and ground state.", "With spin–orbit coupling a gap in r²SCAN is usually too narrow, so it needn't be nearer the real one than the gap without.", "The magnetic orders were compared without spin–orbit coupling, which is strong on Ir, and can change which is lowest.", "r²SCAN can choose the wrong magnetic order, or give one to a crystal that really has none."], "caution": "The crystal's structure or ground state is in some doubt; see the notes after the results.", "values": {"filled_shells": {"Sc 3d": {"electrons_per_atom": 1.2, "centre_eV": -3.09, "lower_mark_eV": -5.6, "upper_mark_eV": -1.3}, "Ac 6d": {"electrons_per_atom": 0.9, "centre_eV": -3.21, "lower_mark_eV": -6.0, "upper_mark_eV": -1.0}, "Ac 5f": {"electrons_per_atom": 0.4, "centre_eV": -2.59, "lower_mark_eV": -5.5, "upper_mark_eV": -0.8}, "Ir 5d": {"electrons_per_atom": 6.0, "centre_eV": -4.98, "lower_mark_eV": -6.3, "upper_mark_eV": -0.3}, "O 2p": {"electrons_per_atom": 4.8, "centre_eV": -2.7, "lower_mark_eV": -5.7, "upper_mark_eV": -0.9}}, "shares_within_0.3_eV_of_the_valence_band_top_percent": {"O 2p": 58, "Ir 5d": 34, "Ac 6d": 2, "Sc 3d": 2, "Ac 5f": 1, "the rest": 3}, "shares_within_0.3_eV_of_the_conduction_band_bottom_percent": {"Ir 5d": 50, "O 2p": 41, "Ac 6d": 3, "Sc 3d": 2, "Ac 5f": 1, "the rest": 3}, "shares_of_the_highest_filled_state_percent": {"O 2p": 62, "Ir 5d": 32, "Sc 3d": 2, "Ac 6d": 1, "Ac 5f": 1, "the rest": 2}, "shares_of_the_lowest_empty_state_percent": {"Ir 5d": 53, "O 2p": 38, "Ac 6d": 4, "Sc 3d": 2, "Ac 5f": 1, "the rest": 3}}, "structure": {"cell": {"a": 5.318, "c": 5.347}, "sites": [["Sc", "1a", 0, 0, 0], ["Ac", "1d", "1/3", "2/3", 0.5], ["Ir", "1e", "2/3", "1/3", 0], ["O", "6l", 0.3565, 0.0488, 0.794]], "relaxed_in": "r²SCAN", "starting_structure": "a calculated one from the Alexandria database"}, "ground_state": {"method": "r²SCAN", "program": "our DFT code", "energy_above_hull_meV_per_atom": 9, "magnetic_order": "antiferromagnetic"}, "notes_on_the_results": {"notes": ["The remaining notes are on the crystal's structure and ground state.", "Without a U, the gap in r²SCAN of a compound with moments on an open d shell can be several times too narrow."]}, "run_times": {"this_property": ["Our DFT code, r²SCAN single point with density of states (18 atoms, 7×7×7 k-mesh, 12×12×12 k-mesh for the density of states, spin-polarised): 13 min on 16 vCPUs (Intel Xeon)."]}}